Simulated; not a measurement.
{"formula": "Sr2BiGaS5", "space_group": "Cmc2_1", "property": "effective masses", "method": {"name": "r²SCAN+rVV10 without spin–orbit coupling or phonons, as the bare bands' conductivity masses, averaged over each edge's carriers at 300 K", "program": "The DFT code and BoltzTraP2 26.3.1", "known_error": "In our tests against HSE06 with spin–orbit coupling, r²SCAN's mean masses were 8% off for the electrons of 12 semiconductors and 13% off for the holes of nine, which were mostly too light."}, "notes": ["A carrier's mass is the harmonic mean over directions.", "The distance to the next band is the least at one k-point, among the states within 0.1 eV of the edge.", "Spin–orbit coupling on its heavy atoms can change the masses markedly.", "Coordinates of k are in the reciprocal axes of the conventional cell."], "caution": "Some of these results are doubtful; see the notes after them.", "structure": {"cell": {"a": 3.958, "b": 17.678, "c": 12.447}, "sites": [["Sr", "4a", 0, 0.1125, 0], ["Sr", "4a", 0, 0.1258, 0.3531], ["Bi", "4a", 0, 0.2044, 0.6498], ["Ga", "4a", 0, 0.4492, 0.2617], ["S", "4a", 0, 0.0275, 0.6642], ["S", "4a", 0, 0.2875, 0.9975], ["S", "4a", 0, 0.3242, 0.3153], ["S", "4a", 0, 0.3506, 0.6747], ["S", "4a", 0, 0.4922, 0.9203]], "relaxed_in": "r²SCAN+rVV10", "starting_structure": "a calculated one from the Alexandria database"}, "values": {"electron_mass_mₑ": 0.34, "electron_masses_by_direction_mₑ": {"along a": 0.17, "along c": 0.51, "along b": 0.98}, "electron_density_of_states_mass_mₑ": 0.41, "effective_density_of_conduction_states_at_300_K_per_cm3": 6.7e+18, "conduction_bottom_at": "Γ", "distance_to_the_next_conduction_band_eV": 0.46, "hole_mass_mₑ": 0.98, "hole_masses_by_direction_mₑ": {"along a": 0.69, "along c": 0.95, "along b": 1.8}, "hole_density_of_states_mass_mₑ": 1.5, "effective_density_of_valence_states_at_300_K_per_cm3": 4.7e+19, "valence_top_at": "near k = (0.2, 1, 0)", "distance_to_the_next_valence_band_eV": 0.1}, "ground_state": {"method": "r²SCAN+rVV10", "program": "dft", "energy_above_hull_meV_per_atom": 4, "magnetic_order": "none"}, "notes_on_the_results": {"notes": ["With spin–orbit coupling the conduction bottom is at a point near k = (0, 0.17, 0), so the electrons' masses may differ from these.", "The remaining notes are on the crystal's structure and ground state.", "Spin–orbit coupling narrows the gap in r²SCAN+rVV10 little, if at all. In our tests on such compounds of Pb, Bi or Po, that gap was typically 20 to 30% narrower than HSE06's, which may itself be too wide."]}, "run_times": {"this_property": ["r²SCAN+rVV10 single point with band energies, 6 runs (18 atoms, 24 k-points): from 19 s (bands at 34 k-points) to 71 s (bands at 320 k-points) on 16 vCPUs (AMD EPYC), summing to 4.6 min.", "r²SCAN+rVV10 single point with band energies (18 atoms, 24 k-points, bands at 1 k-point): 25 s on 4 vCPUs (AMD EPYC).", "BoltzTraP2, band interpolation and Boltzmann transport (18 atoms, 4 bands, 537 irreducible k-points): 12 s on 4 vCPUs (AMD EPYC).", "Together these used 77 vCPU-minutes."]}}